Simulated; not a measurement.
{"formula": "CaMgNi10", "space_group": "Pmmm", "property": "relaxed structure and formation energy", "method": {"name": "r²SCAN", "program": "dft", "known_error": "On magnetic metals in our tests, it missed measured formation enthalpies by 0.08 eV per atom and volumes by 2% on average. Its competing phases and elements may have used any of our builds. Put on one zero, their energies agreed within 0.13 meV per atom in nine of ten, but about one magnetic run in fifty ended in another state."}, "notes": ["A learned potential took the relaxation's first steps, and DFT finished it. No distortion of lower symmetry was looked for, except any that an order of spins or orbitals brings, so the crystal may be unstable against one.", "The hull is built from a list of measured and predicted phases of these elements, in the same method. Most of those were relaxed by a learned potential and then loosely by DFT, which in a few left the potential's cell as it was.", "In our tests the cohesive energies of 22 transition metals missed by 0.4 eV per atom on average, and a compound carries its elements' errors in proportion.", "The states at the Fermi level are averaged over about 0.1 eV.", "A label such as Ni1 counts that element's sites, in the structure's order.", "The formation energy is relative to fcc Ca, hcp Mg and ferromagnetic fcc Ni.", "Our list of phases has no other structure of this formula, so none was compared.", "r²SCAN can give a metal moments that are too large, or that the real one lacks, and can choose the wrong order."], "values": {"formation_energy_eV_per_atom": -0.025, "energy_above_hull_meV_per_atom": 58, "cohesive_energy_eV_per_atom": 4.22, "band_gap_eV": 0.0, "states_at_fermi_level_per_eV_per_atom": 0.89, "unenhanced_sommerfeld_coefficient_mJ_per_K2_per_mol_of_atoms": 2.1, "density_g_per_cm3": 6.98, "volume_Å3_per_atom": 12.91, "magnetic_order": "ferromagnetic", "kind_of_order_is_decided_in_this_method": true, "net_moment_μB_per_formula_unit": 5.23, "dimensions_of_bonding": 3, "is_polar": false, "nearest_neighbours_Å": {"Ni–Ni": 2.35, "Mg–Ni": 2.66, "Ca–Ni": 2.81}, "neighbours": {"Ca": "18 Ni at 2.81 to 3.13 Å", "Mg": "18 Ni (6 at 2.66 to 2.72 and 12 at 3.05 to 3.09 Å)", "Ni1": "8 Ni at 2.36 Å and 4 Mg at 3.09 Å [distorted icosahedron]", "Ni2": "8 Ni (4 at 2.43 and 4 at 2.46 Å) and 4 Ca at 3.09 Å [distorted icosahedron]", "Ni3": "9 Ni at 2.36 to 2.74 Å, 2 Mg at 2.72 Å and 1 Ca at 2.83 Å", "Ni4": "9 Ni at 2.37 to 2.96 Å, 1 Mg at 2.66 Å and 2 Ca at 2.81 Å", "Ni5": "8 Ni at 2.35 to 2.43 Å, 2 Mg at 3.05 Å and 2 Ca at 3.13 Å [distorted icosahedron]"}, "shortest_distances_of_other_pairs_Å": {"Ca–Ca": 3.92, "Mg–Mg": 3.92}, "lowest_mixture_of_other_formulas": [{"formula": "CaMg2Ni9", "space_group": "R-3m", "share_of_atoms": 0.5, "formation_energy_eV_per_atom": -0.126, "structure_is_from": "the Materials Project"}, {"formula": "Ni", "share_of_atoms": 0.312}, {"formula": "Ca2Ni7", "space_group": "R-3m", "share_of_atoms": 0.188, "formation_energy_eV_per_atom": -0.105, "structure_is_from": "the Materials Project"}], "energy_above_that_mixture_meV_per_atom": 58}, "structure": {"cell": {"a": 3.918, "b": 4.77, "c": 8.289}, "sites": [["Ca", "1a", 0, 0, 0], ["Mg", "1g", 0, 0.5, 0.5], ["Ni", "1d", 0.5, 0, 0.5], ["Ni", "1f", 0.5, 0.5, 0], ["Ni", "2q", 0, 0, 0.3419], ["Ni", "2r", 0, 0.5, 0.1788], ["Ni", "4v", 0.5, 0.2532, 0.2558]], "relaxed_in": "r²SCAN", "before_relaxation": {"source": "a calculated one from the Alexandria database", "space_group": "Pmmm", "cell": {"a": 3.974, "b": 4.812, "c": 8.355}, "sites": [["Ca", "1a", 0, 0, 0], ["Mg", "1g", 0, 0.5, 0.5], ["Ni", "1d", 0.5, 0, 0.5], ["Ni", "1f", 0.5, 0.5, 0], ["Ni", "2q", 0, 0, 0.3421], ["Ni", "2r", 0, 0.5, 0.179], ["Ni", "4v", 0.5, 0.2527, 0.2555]]}}, "run_times": {"relaxation_and_ground_state": ["The learned potential PET-OMat, first guess at the structure, which DFT may not use (12 atoms): 10 s on 4 vCPUs (Intel Xeon).", "r²SCAN single point, 2 runs (12 atoms): 10 s (280 k-points, light settings) and 16 s (72 k-points, spin-polarised) on 4 vCPUs.", "r²SCAN single point, 32 runs (spin-polarised): from 6 s (12 atoms, 280 k-points, light settings) to 39 s (12 atoms, 576 k-points) on 16 vCPUs, summing to 10 min.", "r²SCAN relaxation, 2 runs (12 atoms, spin-polarised): 22 s (576 k-points, 4 steps) and 28 s (252 k-points, 5 steps) on 16 vCPUs.", "r²SCAN single point, 4 runs (spin-polarised): from 57 s (24 atoms, 300 k-points) to 91 s (12 atoms, 280 k-points, light settings) on 16 vCPUs, summing to 4.8 min.", "r²SCAN single point with band energies (12 atoms, 576 k-points, bands at 254 k-points, spin-polarised): 22 s on 16 vCPUs (AMD EPYC).", "Together these used 4.4 vCPU-hours."]}}